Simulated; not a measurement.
{"material": "amorphous La₆₁Al₃₉ oxynitride with 5% N", "nominal_atomic_percent": {"Al": 15.83, "La": 24.76, "N": 2.97, "O": 56.44}, "how_its_cells_were_made": "The learned potential PET-MAD-S 1.6 cooled 6 melts of about 101 atoms (starting temperature 3300 to 4100 K) at 73 to 89 K/ps, with its pressure corrected to DFT's, to 45% of their starting temperature, and then to 300 K in a few ps. VASP, in r²SCAN+rVV10 without spin, then relaxed each glass's atoms and volume at 0 K. Springs kept the hot anions from pairing. So fast a quench leaves more disorder than a real glass has, and the composition may really crystallise or unmix.", "cell": "Number 2 of 6. One cell's values scatter about the glass's.", "atoms_in_the_cell": {"Al": 16, "La": 25, "N": 3, "O": 57}, "structure": {"method": "A learned potential's quench, last relaxed in r²SCAN+rVV10 by our DFT code.", "cubic_cell_side_angstrom": 11.513, "positions_angstrom": {"Al": [[5.33, 0.77, 7.53], [8.1, 8.75, 9.89], [6.82, 10.06, 3.39], [1.97, 10.39, 5.28], [4.76, 10.82, 5.17], [2.56, 1.53, 6.01], [3.67, 5.45, 9.83], [5.4, 7.68, 8.88], [10.86, 8.02, 9.77], [9.15, 0.37, 10.28], [1.59, 4.51, 0.19], [4.55, 5.9, 6.82], [9.76, 2.93, 4.05], [3.37, 10.15, 8.38], [6.94, 5.24, 6.7], [4.45, 8.32, 4.38]], "La": [[9.65, 5.74, 0.75], [7.15, 5.21, 3.54], [5.71, 7.41, 1.11], [4.73, 3.11, 1.24], [7.69, 9.69, 6.7], [6.0, 11.12, 10.82], [0.29, 10.85, 8.01], [6.74, 3.35, 9.77], [1.67, 7.51, 6.83], [8.87, 1.91, 7.04], [10.33, 11.2, 4.39], [9.44, 5.62, 8.38], [8.08, 1.45, 1.97], [9.08, 8.86, 1.54], [3.28, 5.38, 3.73], [0.23, 11.06, 0.46], [3.64, 11.14, 1.91], [3.15, 1.77, 9.65], [5.8, 2.19, 4.73], [1.39, 2.45, 3.09], [0.95, 3.94, 7.03], [10.47, 5.94, 4.62], [10.69, 2.9, 10.45], [2.61, 8.41, 10.77], [1.08, 8.28, 2.92]], "N": [[4.2, 0.75, 6.08], [8.34, 1.99, 4.71], [6.02, 6.38, 7.78]], "O": [[8.79, 4.35, 10.54], [10.85, 8.88, 11.3], [10.83, 0.39, 9.69], [1.66, 0.8, 1.63], [6.52, 3.07, 2.73], [10.6, 1.68, 3.1], [10.85, 10.11, 2.44], [9.79, 11.09, 6.73], [2.39, 10.05, 6.93], [2.45, 3.16, 5.32], [9.34, 4.36, 3.04], [6.6, 8.98, 9.01], [9.66, 1.07, 0.31], [1.72, 1.62, 7.58], [6.87, 0.32, 6.84], [3.43, 7.55, 3.05], [10.71, 6.32, 10.12], [2.22, 10.7, 9.63], [4.67, 9.49, 0.26], [7.89, 7.69, 11.23], [5.19, 2.24, 8.42], [8.26, 5.9, 5.73], [0.63, 9.29, 5.09], [1.43, 0.51, 5.01], [1.55, 3.26, 10.4], [4.15, 0.93, 0.07], [2.29, 5.93, 10.87], [8.23, 1.47, 9.31], [5.48, 9.33, 5.71], [8.29, 9.83, 4.35], [5.17, 5.42, 2.25], [3.87, 1.92, 3.05], [11.33, 6.08, 6.97], [10.54, 3.47, 8.19], [4.72, 11.18, 8.73], [3.9, 7.04, 5.61], [1.97, 9.54, 1.15], [10.66, 7.14, 2.54], [1.28, 6.33, 4.58], [7.82, 6.8, 2.15], [8.37, 10.37, 10.54], [5.8, 8.63, 3.22], [5.76, 11.4, 3.83], [3.8, 8.47, 8.56], [4.39, 3.97, 10.42], [4.74, 6.83, 10.32], [3.2, 5.52, 7.99], [7.39, 10.59, 1.79], [11.44, 4.3, 0.73], [6.68, 1.84, 0.17], [10.97, 3.62, 5.16], [5.49, 4.76, 5.66], [0.72, 8.5, 8.79], [2.47, 4.19, 1.72], [7.68, 3.94, 7.61], [3.38, 9.94, 4.32], [9.37, 8.33, 8.75]]}}, "density": {"method": "The volume that VASP's r²SCAN+rVV10 gave after the learned potential's quench.", "known_error": "It was 4% from the measured density (root mean square) in 45 oxide glasses and dense films.", "g_per_cm3": 5.29}, "thermal_conductivity": {"method": "Calculated by the harmonic theory of Allen and Feldman, in r²SCAN+rVV10 without spin, by our plane-wave PAW DFT code. That relaxed the cell's atoms again at its volume, to 0.003 eV/Å, and found its force constants by perturbation theory, at 500 eV and Γ. They were interpolated to 4×4×4 wavevectors, with the long-ranged forces of the Born charges. A mode's diffusivity sums its couplings to the others by the heat flux, and we gave that sum's delta function a Gaussian's standard deviation of 0.98 meV, which is four spacings of the lower half of the modes. The modes have Bose–Einstein statistics, and the structure is frozen at every temperature. Anharmonicity, the long free paths of sound waves, any electrons' heat and a film's interfaces are left out.", "known_error": "It usually reads low, and it failed its check on films. For about 55 bulk oxide glasses at room temperature, it gave a median 0.8 of the measured value, and 0.65 to 1.1 for eight in ten. About a quarter of those were measured as diffusivities, which we multiplied by our own heat capacities. For 19 oxide and nitride films the median was 0.8 too, but that range was 0.5 to 1.6, and it predicted the changes between one laboratory's films no better than assuming none. In–Zn and In–Ga–Zn oxides read 0.45 to 0.75, and no oxide of Hf or Zr could be checked. Other temperatures are nearly unchecked, and the cold values can be much lower still, as Si₃N₄'s was at 100 K.", "at_300_k_w_per_m_k": 0.737, "along_x_y_and_z_at_300_k_w_per_m_k": [0.808, 0.698, 0.704], "by_temperature_w_per_m_k": {"100 K": 0.389, "150 K": 0.53, "200 K": 0.627, "250 K": 0.692, "300 K": 0.737, "400 K": 0.791, "500 K": 0.82, "600 K": 0.838}}, "dielectric_response": {"method": "Perturbation theory in r²SCAN+rVV10 by our DFT code, on a shifted 2×2×2 mesh, with the ions' part from the harmonic modes at Γ. One soft mode can dominate that part in a cell.", "known_error": "These weren't themselves checked against measurements. In 356 oxide cells both constants were a median 2% above those of a method in VASP, whose static constant erred by about 25% against measured oxides. That one was 1.6 to 1.8 times too high for five of nine films with much La or Zr, and only 0.4 to 0.6 of the four highest measured constants, those of Nb₂O₅, SrTa₂O₆, LaLuO₃ and a bismuth borate.", "electronic_dielectric_constant": 3.83, "static_dielectric_constant": 19.1, "mean_born_charges_e": {"Al": 2.61, "La": 4.0, "N": -2.57, "O": -2.35}}, "run_times": ["r²SCAN+rVV10 relaxation, perturbation theory with a field and Allen–Feldman sums in our DFT code (101 atoms): 552 s on 16 vCPUs (AMD EPYC)."]}